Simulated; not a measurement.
{"formula": "Sr4HfTi3O12", "space_group": "Cmmm", "property": "elastic stiffness", "method": {"name": "r²SCAN, from the stresses under small strains with the atoms relaxed, at 0 K", "program": "dft", "known_error": "In our tests of r²SCAN on semiconductors and insulators without moments, the bulk modulus was typically 6% from the measured one (167 crystals), and the shear modulus 4%, mostly too high (57)."}, "notes": ["The values leave out spin–orbit coupling.", "The remaining notes are on the crystal's structure and ground state.", "The gap in r²SCAN is typically 20 to 30% too narrow, by our tests."], "caution": "Some of these results are doubtful; see the notes after them.", "values": {"bulk_modulus_GPa": null, "shear_modulus_GPa": null, "young_modulus_GPa": null, "poisson_ratio": null, "elastically_stable": null, "elastic_constants_GPa": null, "density_g_per_cm3": 5.76}, "structure": {"cell": {"a": 7.921, "b": 15.817, "c": 3.978}, "sites": [["Sr", "8p", 0.2419, 0.1278, 0], ["Hf", "2c", 0.5, 0, 0.5], ["Ti", "2d", 0, 0, 0.5], ["Ti", "4j", 0, 0.2493, 0.5], ["O", "2a", 0, 0, 0], ["O", "2b", 0.5, 0, 0], ["O", "4f", 0.25, 0.25, 0.5], ["O", "4h", 0.2417, 0, 0.5], ["O", "4i", 0, 0.2466, 0], ["O", "4j", 0, 0.1249, 0.5], ["O", "4j", 0, 0.3696, 0.5]], "relaxed_in": "r²SCAN", "starting_structure": "a calculated one from the Materials Project"}, "ground_state": {"method": "r²SCAN", "program": "dft", "energy_above_hull_meV_per_atom": 22, "magnetic_order": "none"}, "notes_on_the_results": {"notes": ["Two cells with opposite strains lie on average 0.20 meV per atom lower than they would if their stress were linear in the strain, so the stresses give no reliable elastic constants. That happens where the structure is a shallow saddle at 0 K, so that a small strain of either sign tips its atoms off their places.", "A linear fit to the stresses all the same gives, in GPa, C₁₁ = 350, C₁₂ = 97.4, C₁₃ = 93.6, C₂₂ = 352, C₂₃ = 98.2, C₃₃ = 353, C₄₄ = 107, C₅₅ = 110, C₆₆ = 110 (atoms relaxed under strains of about 1%, x along a and y in the plane of a and b). Hill's mean of those gives a bulk modulus of 181 GPa and a shear modulus of 116 GPa. These numbers may be far off, and don't count as results."]}, "run_times": {"this_property": ["r²SCAN relaxation in a fixed cell for the elastic constants, 7 runs (20 atoms, 72 k-points): from 15 s (4 steps) to 30 s (9 steps) on 16 vCPUs (AMD EPYC), summing to 2.4 min."]}}